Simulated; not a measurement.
{"formula": "CsBr", "space_group": "Fm-3m", "property": "Seebeck coefficient against doping and temperature", "of": {"carriers": "electrons"}, "method": {"name": "Boltzmann equation at a constant relaxation time, on HSE06's bands with spin–orbit coupling, as our own script fitted them to its levels and r²SCAN's", "program": "The DFT code and BoltzTraP2 26.3.1", "known_error": "In our only tests with gaps over 1 eV in r²SCAN, on three oxides and TiCoSb, whose gaps reach 2.2 eV, it fell short of all 14 measured coefficients, typically by a third."}, "notes": ["BoltzTraP2 interpolated the bands from 81 k-points that symmetry leaves distinct, and misses further points near the edges by about 1 meV.", "Each mass is that of one parabolic band with as many electrons and the same conductivity or Seebeck coefficient.", "While one sign of carrier conducts, the coefficient depends on how the relaxation time changes with energy, and not on its length. The second set of values has scattering in proportion to the density of states, which in doped crystals missed measurements by more, nearly always falling short, and sometimes had the wrong sign.", "Doping only moves the Fermi level in the static crystal's bands, which is crude at 10²¹ per cm³. Phonon drag and polarons are left out, and whether the crystal can be so doped or so heated isn't calculated.", "The remaining notes are on the crystal's structure and ground state.", "The gap of a halide in r²SCAN+rVV10 is typically 25 to 35% too narrow, by our tests."], "caution": "Some of these results are doubtful; see the notes after them.", "structure": {"cell": {"a": 7.223}, "sites": [["Cs", "4a", 0, 0, 0], ["Br", "4b", 0.5, 0.5, 0.5]], "relaxed_in": "r²SCAN+rVV10", "starting_structure": "a calculated one from the Materials Project"}, "values": {"net_doping_per_cm3": [1e+18, 1e+19, 1e+20, 1e+21], "seebeck_coefficient_microvolt_per_K": {"300 K": [-368, -181, -53, null], "600 K": [-458, -264, -101, null], "900 K": [-514, -318, -142, null]}, "seebeck_coefficient_with_scattering_by_density_of_states_microvolt_per_K": {"300 K": [-319, -140, -32, null], "600 K": [-409, -217, -66, null], "900 K": [-460, -266, -95, null]}, "conductivity_over_relaxation_time_1e18_per_ohm_m_s": {"300 K": [0.074, 0.73, 6.8, null], "600 K": [0.071, 0.71, 6.7, null], "900 K": [0.069, 0.69, 6.6, null]}, "fermi_level_above_the_conduction_band_bottom_eV": {"300 K": [-0.04, 0.03, 0.2, null], "600 K": [-0.15, -0.02, 0.19, null], "900 K": [-0.27, -0.08, 0.17, null]}, "conductivity_mass_in_electron_masses": {"300 K": [0.38, 0.39, 0.41, null], "600 K": [0.4, 0.4, 0.42, null], "900 K": [0.41, 0.41, 0.43, null]}, "seebeck_mass_in_electron_masses": {"300 K": [0.38, 0.38, 0.39, null], "600 K": [0.38, 0.38, 0.39, null], "900 K": [0.39, 0.39, 0.41, null]}, "highest_power_factor_over_relaxation_time_1e10_W_per_m_K2_s": {"300 K": 2.5, "600 K": 7.1, "900 K": 19}, "doping_at_that_power_factor_per_cm3": {"300 K": 2e+19, "600 K": 6e+19, "900 K": 5e+20}, "seebeck_coefficient_at_that_power_factor_microvolt_per_K": {"300 K": -130, "600 K": -130, "900 K": -82}, "with_a_coefficient_of_at_least_100_microvolt_per_K": {"highest_power_factor_over_relaxation_time_1e10_W_per_m_K2_s": {"900 K": 14}, "doping_at_that_power_factor_per_cm3": {"900 K": 2e+20}, "seebeck_coefficient_at_that_power_factor_microvolt_per_K": {"900 K": -101}}, "gap_of_these_bands_eV": 5.39}, "ground_state": {"method": "r²SCAN+rVV10", "program": "dft", "energy_above_hull_meV_per_atom": 42, "magnetic_order": "none"}, "notes_on_the_results": {"notes": ["The bands are r²SCAN's, corrected by a fit to HSE06's own levels at 56 k-points. Near the edges the fit misses a point that is left out of it by about 1 meV, on average.", "The bands have a gap of 5.39 eV, against a gap of 4.84 eV in r²SCAN with spin–orbit coupling.", "Within 0.3 eV of their bottom, the conduction bands have minima at Γ (one valley).", "A null Seebeck coefficient at one doping is where the Fermi level would lie over 0.5 eV beyond the gap, which wasn't calculated.", "The highest power factor is sought among the dopings of 10¹⁷ to 10²¹ per cm³ that give the coefficient the carriers' own sign, and leave the Fermi level within 0.5 eV of the gap. At 900 K it is still rising at one of those limits. At 900 K its coefficient is under 100 μV/K in size, so the carriers' own conduction of heat would leave a poor thermoelectric.", "The remaining notes are on the crystal's structure and ground state.", "The crystal lies 42 meV per atom above another structure of this formula, a measured one (COD 9008788) in space group Pm-3m."]}, "run_times": {"this_property": ["r²SCAN single point, 2 runs (2 atoms): 5 s (5×5×5 k-mesh) and 5 s (432 k-points) on 4 vCPUs (AMD EPYC).", "r²SCAN single point with band energies, 2 runs (2 atoms, 5×5×5 k-mesh): 3 s (bands at 5 k-points) and 8 s (bands at 29 k-points) on 4 vCPUs (AMD EPYC).", "r²SCAN+SOC single point with band energies, 5 runs (2 atoms, 5×5×5 k-mesh): from 4 s (bands at 4 k-points) to 17 s (bands at 71 k-points) on 4 vCPUs (Intel Xeon), summing to 52 s.", "Gaussian-process model of a hybrid's correction to the bands, 3 runs: 1 to 2 s each on 4 vCPUs (AMD EPYC), summing to 4 s.", "HSE06+SOC single point with band energies, 2 runs (2 atoms, 4×4×4 k-mesh, light settings): 12 s (bands at 28 k-points) and 16 s (bands at 20 k-points) on 16 vCPUs (Intel Xeon).", "BoltzTraP2, band interpolation and Boltzmann transport (2 atoms, 4 bands, 81 irreducible k-points): 5 s on 4 vCPUs (AMD EPYC).", "BoltzTraP2, band interpolation and search for valleys (2 atoms, 4 bands, 81 irreducible k-points): 3 s on 4 vCPUs (AMD EPYC).", "Together these used 13 vCPU-minutes."]}}